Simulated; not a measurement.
{"formula": "Na3SbS4", "space_group": "P-42_1c", "property": "relaxed structure and ground state", "method": {"name": "MS2", "program": "VASP 6.6.1", "in_general": "The crystal is relaxed with density functional theory in VASP, a plane-wave PAW code, using MS2, a meta-GGA functional, with spin. DFT starts from a learned potential's guess (PET-MAD or PET-OMat) where that lies near the starting structure, and from the starting structure too where the guess goes far. A few collinear magnetic orders are tried wherever a moment survives, and the relaxation keeps the starting symmetry unless such an order lowers it. All this is at 0 K, for perfectly ordered crystals, without zero-point energy, spin–orbit coupling, a Hubbard U or long-range dispersion forces. VASP gives the energies, forces and stresses, and our own optimiser moves the atoms and the cell, with the stress corrected for the finite cutoff. In our tests, runs on one structure settled in states up to 0.17 eV per atom apart, and volumes were up to 8% too small."}, "structure": {"cell": {"a": 7.122, "c": 7.269}, "sites": [["Na", "2a", 0, 0, 0], ["Na", "4d", 0, 0.5, 0.0689], ["Sb", "2b", 0, 0, 0.5], ["S", "8e", 0.1727, 0.2091, 0.3162]], "relaxed_in": "MS2", "starting_structure": "a measured one from the Crystallography Open Database", "before_relaxation": {"space_group": "P-42_1c", "cell": {"a": 7.165, "c": 7.29}, "sites": [["Na", "2a", 0, 0, 0], ["Na", "4d", 0, 0.5, 0.0601], ["Sb", "2b", 0, 0, 0.5], ["S", "8e", 0.1724, 0.2056, 0.3171]]}}, "values": {"volume_Å3_per_atom": 23.04, "density_g_per_cm3": 2.87, "formation_energy_eV_per_atom": -0.874, "band_gap_eV": 2.49, "least_direct_gap_eV": 2.49, "magnetic_order": "none"}, "measured": ["Measured at an unlisted temperature: a = 7.165 Å and c = 7.290 Å (Gamo et al., ACS Applied Energy Materials, 2021; COD 4518779). The relaxed volume is 1.5% smaller. In the measured cell, the relaxed fractional coordinates put every atom within 0.07 Å of its measured place."], "notes_on_the_results": {"notes": ["Relaxed Na₃SbS₄: space group P-42_1c, 16 atoms in the primitive cell, 23.04 Å³ per atom, 2.87 g/cm³", "Neighbours: Na1 has 8 S (4 at 3.00 and 4 at 3.39 Å) [NaS₈ triangular dodecahedron]. Na2 has 6 S (2 at 2.89, 2 at 3.01 and 2 at 3.03 Å). Sb has 4 S at 2.35 Å [SbS₄ tetrahedron]. S has 1 Sb at 2.35 Å and 5 Na at 2.89 to 3.39 Å. The shortest Na–Na distance is 3.60 Å and Na–Sb 3.60 Å.", "Formation energy: −0.874 eV per atom, from bcc Na (space group Im-3m), rhombohedral Sb (space group R-3m) and orthorhombic S₈ (space group Fddd).", "Magnetism: no moments survive from a start with parallel spins.", "Band gap (MS2): 2.49 eV, direct, at Γ."]}, "run_times": {"this_calculation": ["VASP, MS2 single point, 2 runs (16 atoms): 4.7 min (54 k-points) and 4.8 min (3×3×3 k-mesh, spin-polarised, light settings) on 4 vCPUs.", "The learned potential PET-OMat, finite-difference Hessian to precondition DFT's relaxation (16 atoms): 17 s on 4 vCPUs (Intel Xeon).", "VASP, MS2 relaxation (16 atoms, 3×3×3 k-mesh, 3 steps): 3.5 min on 16 vCPUs (Intel Xeon).", "VASP, MS2 single point with band energies (16 atoms, 36 k-points, bands at 27 k-points): 4.5 min on 16 vCPUs (AMD EPYC).", "Together these used 2.8 vCPU-hours."]}}